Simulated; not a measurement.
{"formula": "LaAgAuGe2", "space_group": "I-4m2", "property": "Mössbauer parameters", "of": {"nucleus": "197Au"}, "method": {"name": "r²SCAN", "program": "dft", "known_error": "Those of linear gold(I) were 11 to 38% too small, and those of square-planar gold(III) up to 1.9 mm/s off, most of all where the measured one is near zero."}, "notes": ["Spin–orbit coupling is left out, which can move the gradients at and beside Au. In our tests it moved some heavy elements' by next to nothing, and Bi's in Bi₂Se₃ by over half."], "structure": {"cell": {"a": 4.398, "c": 10.785}, "sites": [["La", "2a", 0, 0, 0], ["Ag", "2c", 0, 0.5, 0.25], ["Au", "2d", 0, 0.5, 0.75], ["Ge", "4e", 0, 0, 0.3859]], "relaxed_in": "r²SCAN", "starting_structure": "a calculated one from the Open Quantum Materials Database"}, "values": {"sites": {"Au": {"isomer_shift_mm_per_s": null, "quadrupole_splitting_mm_per_s": -0.91, "Vzz_1e21_V_per_m2": -8.58, "asymmetry": 0, "Vzz_axis": "along c"}}}, "ground_state": {"method": "r²SCAN", "program": "dft", "energy_above_hull_meV_per_atom": 0, "magnetic_order": "none"}, "notes_on_the_results": {"notes": ["The parameters are for atoms at rest. Velocities are for the γ ray of 77.3 keV. The splitting has the sign of eQVzz, for the ground level's tabulated quadrupole moment Q of +547 mb (Stone, IAEA, INDC(NDS)-0833, 2021).", "At Au the isomer shift comes out as +2.04 mm/s.", "By Löwdin's projections in the DFT code, Au's d orbitals hold 9.61 electrons, and dxy + dx²−y² − (dxz + dyz)/2 − dz² is +0.04, with z along the axis of Vzz. These counts move charge from anions to cations, so they compare only between sites with like neighbours, and to about 0.03 electron. A positive imbalance makes Vzz more positive, but uneven p orbitals, which aren't counted, often outweigh it.", "The isomer shift is against a source in Pt, from the density at the nucleus by a straight line that is fitted to the measured shifts of 12 sites. It misses those by nearly a fifth of their range, so the shift isn't given as a value."]}, "run_times": {"this_property": ["r²SCAN single point with electric field gradients (5 atoms, 4,000 k-points): 2.6 min on 4 vCPUs (Intel Xeon).", "r²SCAN single point with electric field gradients on a coarser k-mesh as a check (5 atoms, 1,944 k-points): 33 s on 4 vCPUs (Intel Xeon).", "r²SCAN single point (5 atoms, 864 k-points): 24 s on 4 vCPUs (AMD EPYC).", "Together these used 14 vCPU-minutes."]}}